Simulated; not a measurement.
{"formula": "KSb5S8", "space_group": "Pc", "property": "a calculation that gave no result", "of": "a U for most anions' p and metals' d shells, and the gap", "method": {"name": "ACBN0, starting from the crystal as relaxed in r²SCAN+rVV10", "program": "Octopus 16.4", "in_general": "ACBN0 gives most anions' p shells and most metals' filled or filling d shells a U, from their Hartree–Fock energy, self-consistently in PBEsol without spin–orbit coupling. Its orbitals aren't orthogonalised, which can change gaps by 1 eV. A magnet starts from its ground state's order, and its orbitals' states aren't searched. On 67 crystals, four magnetic, our tests missed measured gaps by 0.5 eV on average, and by up to 2.4. Our own scripts read the gaps from them."}, "notes": ["Its times may leave out other runs that it had begun."], "structure": {"cell": {"a": 8.183, "b": 19.437, "c": 12.074, "beta": 131.16}, "sites": [["K", "2a", 0, 0.0507, 0], ["K", "2a", 0.0763, 0.441, 0.2703], ["Sb", "2a", 0.0549, 0.1294, 0.734], ["Sb", "2a", 0.2591, 0.2606, 0.2551], ["Sb", "2a", 0.2812, 0.2274, 0.5612], ["Sb", "2a", 0.4449, 0.3709, 0.0579], ["Sb", "2a", 0.4847, 0.0457, 0.4684], ["Sb", "2a", 0.5005, 0.4574, 0.7193], ["Sb", "2a", 0.6723, 0.1505, 0.2956], ["Sb", "2a", 0.68, 0.214, 0.0029], ["Sb", "2a", 0.8725, 0.2888, 0.8129], ["Sb", "2a", 0.9149, 0.3519, 0.5328], ["S", "2a", 0.0357, 0.1587, 0.2137], ["S", "2a", 0.0596, 0.4011, 0.8543], ["S", "2a", 0.077, 0.1105, 0.5429], ["S", "2a", 0.0961, 0.4606, 0.5517], ["S", "2a", 0.2483, 0.2781, 0.7317], ["S", "2a", 0.2973, 0.2243, 0.0818], ["S", "2a", 0.413, 0.0817, 0.9563], ["S", "2a", 0.4718, 0.4033, 0.2644], ["S", "2a", 0.513, 0.3423, 0.6034], ["S", "2a", 0.5118, 0.0355, 0.2797], ["S", "2a", 0.5509, 0.4927, 0.0547], ["S", "2a", 0.6286, 0.1972, 0.4648], ["S", "2a", 0.6517, 0.1661, 0.8058], ["S", "2a", 0.8562, 0.323, 0.0057], ["S", "2a", 0.8681, 0.0172, 0.6853], ["S", "2a", 0.914, 0.2936, 0.3518]], "relaxed_in": "r²SCAN+rVV10", "starting_structure": "a calculated one from the Materials Project"}, "notes_on_the_results": {"notes": ["It was stopped before it finished."]}, "run_times": {"this_calculation": ["Octopus, PBEsol ACBN0 self-consistent DFT+U ground state, unfinished (56 atoms, 2×2×2 k-mesh, 48×54×114 real-space grid): 53 min on 60 vCPUs (Intel Xeon)."]}}